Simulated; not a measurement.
{"formula": "PbSmCuSe3", "space_group": "Cmcm", "property": "effective masses", "method": {"name": "r²SCAN+rVV10 without spin–orbit coupling or phonons, as the bare bands' conductivity masses, averaged over each edge's carriers at 300 K", "program": "Our DFT code and BoltzTraP2 26.3.1", "known_error": "Without spin–orbit coupling, masses in compounds of Tl, Pb, Bi, Po or At can be far off, and in our tests on two lead chalcogenides were about four times the measured ones or more."}, "notes": ["A carrier's mass is the harmonic mean over directions.", "The distance to the next band is the least at one k-point, among the states within 0.1 eV of the edge.", "Spin–orbit coupling on its heavy atoms can change the masses markedly.", "Real 4f levels, which are left out, can lie within the gap, and then take the place of a band edge.", "Coordinates of k are in the reciprocal axes of the conventional cell.", "The remaining notes are on the crystal's structure and ground state.", "Sm is calculated as trivalent, with its 4f electrons held in the core, so their moment and levels are left out. Its PAW file is pslibrary's, regenerated with an added f projector that was set by agreement with VASP.", "Sm's empty 4f level may really lie below the conduction band, and narrow the gap.", "r²SCAN+rVV10 puts Cu's and Ag's filled d levels too high, so such a compound's gap is typically 0.6 to 1.1 eV too narrow, and can close.", "With spin–orbit coupling a gap in r²SCAN+rVV10 is usually too narrow, so it needn't be nearer the real one than the gap without.", "The ground state's values with spin–orbit coupling are our DFT code's without it, plus the changes that VASP finds in r²SCAN, since our DFT code can't add it with our PAW files that hold 4f electrons in the core."], "caution": "Some of these results are doubtful; see the notes after them.", "values": {"electron_mass_mₑ": 0.57, "electron_masses_by_direction_mₑ": {"along a": 0.41, "along b": 0.45, "along c": 1.7}, "electron_density_of_states_mass_mₑ": 2.0, "effective_density_of_conduction_states_at_300_K_per_cm3": 7.3e+19, "conduction_bottom_at": "zone-boundary point k = (0.5, 0.5, 0)", "distance_to_the_next_conduction_band_eV": 0.16, "hole_mass_mₑ": 1.4, "hole_masses_by_direction_mₑ": {"along a": 1.2, "along b": 1.3, "along c": 2.4}, "hole_density_of_states_mass_mₑ": 2.5, "effective_density_of_valence_states_at_300_K_per_cm3": 1e+20, "valence_top_at": "Γ", "distance_to_the_next_valence_band_eV": 0.0}, "structure": {"cell": {"a": 4.07, "b": 13.465, "c": 10.732}, "sites": [["Pb", "4c", 0, 0.2428, 0.25], ["Sm", "4a", 0, 0, 0], ["Cu", "4c", 0, 0.5306, 0.25], ["Se", "4c", 0, 0.9206, 0.25], ["Se", "8f", 0, 0.3571, 0.571]], "relaxed_in": "r²SCAN+rVV10", "starting_structure": "a calculated one from the Open Quantum Materials Database"}, "ground_state": {"method": "r²SCAN+rVV10", "program": "our DFT code", "energy_above_hull_meV_per_atom": 14, "magnetic_order_without_4f_moments": "none"}, "notes_on_the_results": {"notes": ["HSE06 puts the conduction bottom at zone-boundary point k = (0, 1, 0), so the electrons' masses may differ from these.", "The remaining notes are on the crystal's structure and ground state.", "The ground state's band edges weren't searched for again with spin–orbit coupling, so its gap with that may be too wide."]}, "run_times": {"this_property": ["Our DFT code, r²SCAN+rVV10 single point with band energies, 6 runs (12 atoms, 48 k-points): from 9 s (bands at 256 k-points) to 18 s (bands at 216 k-points) on 16 vCPUs, summing to 85 s.", "BoltzTraP2, band interpolation and Boltzmann transport (12 atoms, 6 bands, 742 irreducible k-points): 17 s on 4 vCPUs (Intel Xeon).", "Together these used 24 vCPU-minutes."]}}